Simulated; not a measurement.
{"formula": "YSnSi", "space_group": "Cmcm", "property": "electric field gradients and quadrupole couplings", "method": {"name": "r²SCAN", "program": "dft", "known_error": "In our tests on 74 crystals, 83 quadrupole couplings of various elements lay typically 10% from the measured ones, and within 25% four times in five, though small ones can be far off."}, "notes": ["The gradients are for atoms at rest. Vzz is the tensor's principal value of largest size.", "Spin–orbit coupling is left out, which can move the gradients at and beside Sn. In our tests it moved some heavy elements' by next to nothing, and Bi's in Bi₂Se₃ by over half."], "caution": "Some of these results are doubtful; see the notes after them.", "structure": {"cell": {"a": 4.233, "b": 16.718, "c": 3.949}, "sites": [["Y", "4c", 0, 0.095, 0.25], ["Sn", "4c", 0, 0.7415, 0.25], ["Si", "4c", 0, 0.4568, 0.25]], "relaxed_in": "r²SCAN", "starting_structure": "a calculated one from the Alexandria database"}, "values": {"sites": {"Y": {"Vzz_1e21_V_per_m2": -1.62, "asymmetry": 0.87}, "Sn": {"Vzz_1e21_V_per_m2": -17.8, "asymmetry": 0.27}, "Si": {"Vzz_1e21_V_per_m2": -2.9, "asymmetry": 0.31, "Vzz_axis": "along a"}}}, "ground_state": {"method": "r²SCAN", "program": "dft", "energy_above_hull_meV_per_atom": 41, "magnetic_order": "none"}, "notes_on_the_results": {"notes": ["By Löwdin's projections, Si's p orbital along the axis of Vzz holds 1.13 electrons, and the two across it 0.91 each on average. These counts move charge from anions to cations, so they compare only between sites with like neighbours, and to about 0.03 electron. In our tests such counts followed large changes of a gradient, but not always those of about 10%.", "At Y and Sn, a coarser mesh of k-points may change the gradient by up to a quarter, or by 0.04 × 10²¹ V/m² where it is small.", "Where the asymmetry is near 1, Vzz's sign and axis say little."]}, "run_times": {"this_property": ["r²SCAN single point with electric field gradients, 2 runs (6 atoms): 7 s (1,404 k-points) and 16 s (2,750 k-points) on 16 vCPUs (AMD EPYC).", "r²SCAN single point (6 atoms, 630 k-points): 17 s on 4 vCPUs (AMD EPYC).", "Together these used 7.3 vCPU-minutes."]}}